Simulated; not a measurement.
{"formula": "MgMnP", "space_group": "P4/nmm", "property": "relaxed structure and formation energy", "method": {"name": "r²SCAN", "program": "dft", "known_error": "On magnetic metals in our tests, it missed measured formation enthalpies by 0.08 eV per atom and volumes by 2% on average. Its competing phases and elements may have used any of our builds. Put on one zero, their energies agreed within 0.13 meV per atom in nine of ten, but about one magnetic run in fifty ended in another state."}, "notes": ["A learned potential took the relaxation's first steps, and DFT finished it. No distortion of lower symmetry was looked for, except any that an order of spins or orbitals brings, so the crystal may be unstable against one.", "The hull is built from a list of measured and predicted phases of these elements, in the same method. Most of those were relaxed by a learned potential and then loosely by DFT, which in a few left the potential's cell as it was.", "In our tests the cohesive energies of 22 transition metals missed by 0.4 eV per atom on average, and a compound carries its elements' errors in proportion.", "The states at the Fermi level are averaged over about 0.1 eV.", "Our list of phases has no other structure of this formula, so none was compared.", "A non-collinear magnetic order, of which none was calculated, may be lower.", "r²SCAN can give a metal moments that are too large, or that the real one lacks, and can choose the wrong order.", "r²SCAN's large moments on Mn made several metals' volumes over 5% too large in our tests."], "caution": "Some of these results are doubtful; see the notes after them.", "structure": {"origin_choice": 2, "cell": {"a": 3.839, "c": 6.283}, "sites": [["Mg", "2c", 0.25, 0.25, 0.3401], ["Mn", "2a", 0.75, 0.25, 0], ["P", "2c", 0.25, 0.25, 0.754]], "relaxed_in": "r²SCAN", "before_relaxation": {"source": "a calculated one from the Alexandria database", "space_group": "P4/nmm", "origin_choice": 2, "cell": {"a": 3.758, "c": 6.152}, "sites": [["Mg", "2c", 0.25, 0.25, 0.3394], ["Mn", "2a", 0.75, 0.25, 0], ["P", "2c", 0.25, 0.25, 0.7698]]}}, "values": {"formation_energy_eV_per_atom": -0.575, "energy_above_hull_meV_per_atom": 67, "cohesive_energy_eV_per_atom": 3.35, "band_gap_eV": 0.0, "states_at_fermi_level_per_eV_per_atom": 0.39, "unenhanced_sommerfeld_coefficient_mJ_per_K2_per_mol_of_atoms": 0.92, "density_g_per_cm3": 3.95, "volume_Å3_per_atom": 15.44, "magnetic_order": "antiferromagnetic", "kind_of_order_is_decided_in_this_method": true, "net_moment_μB_per_formula_unit": 0.0, "dimensions_of_bonding": 3, "is_polar": false, "nearest_neighbours_Å": {"Mn–P": 2.46, "Mg–P": 2.6}, "neighbours": {"Mg": "5 P (1 at 2.60 and 4 at 2.78 Å) and 4 Mn at 2.87 Å", "Mn": "4 P at 2.46 Å, 4 Mn at 2.71 Å and 4 Mg at 2.87 Å [MnP₄ tetrahedron, angles 102 to 113°]", "P": "4 Mn at 2.46 Å and 5 Mg (1 at 2.60 and 4 at 2.78 Å)"}, "shortest_distances_of_other_pairs_Å": {"Mg–Mg": 3.38}, "lowest_mixture_of_other_formulas": [{"formula": "Mg3P2", "space_group": "Ia-3", "share_of_atoms": 0.556, "formation_energy_eV_per_atom": -0.824, "structure_is_from": "the Materials Project"}, {"formula": "Mn2P", "space_group": "Pnma", "share_of_atoms": 0.333, "formation_energy_eV_per_atom": -0.553, "structure_is_by_analogy": true}, {"formula": "Mn", "share_of_atoms": 0.111}], "energy_above_that_mixture_meV_per_atom": 67}, "notes_on_the_results": {"notes": ["Through its 5 P, Mg shares edges with 8 Mg and 4 Mn, and corners with 4 Mg (Mg–P–Mg 155°) and 12 Mn. Through its 4 P, Mn shares edges with 4 Mg and 4 Mn, and corners with 12 Mg and 4 Mn (Mn–P–Mn 102°).", "The formation energy is relative to hcp Mg, antiferromagnetic δ-Mn (lower in r²SCAN than its usual form) and black P (measured enthalpies usually start from red P or else from white P, which lies higher).", "The Mn₂P in the mixture lies 18 meV per atom below a measured form, which is in space group P-62m (COD 1539073).", "The relaxed crystal is itself among the listed phases, one from Alexandria.", "In its magnetic order, a distortion strains the crystal by up to 1.8% and shifts atoms by up to 0.05 Å, which is averaged out in the structure that is given."]}, "run_times": {"relaxation_and_ground_state": ["The learned potential PET-OMat, first guess at the structure, which DFT may not use (6 atoms): 11 s on 4 vCPUs (AMD EPYC).", "r²SCAN single point, 20 runs: from 6 s (6 atoms, 100 k-points, spin-polarised) to 17 s (6 atoms, 968 k-points, spin-polarised) on 4 vCPUs, summing to 3.7 min.", "r²SCAN single point, 17 runs (spin-polarised): from 6 s (12 atoms, 256 k-points, light settings) to 34 s (24 atoms, 256 k-points) on 16 vCPUs (AMD EPYC), summing to 3.3 min.", "r²SCAN relaxation (6 atoms, 400 k-points, spin-polarised, 7 steps): 23 s on 4 vCPUs (Intel Xeon).", "r²SCAN relaxation, 10 runs (spin-polarised): from 8 s (6 atoms, 384 k-points, 7 steps) to 32 s (24 atoms, 120 k-points, 8 steps) on 16 vCPUs (AMD EPYC), summing to 2.7 min.", "r²SCAN single point with band energies (12 atoms, 480 k-points, bands at 356 k-points, spin-polarised): 38 s on 16 vCPUs (AMD EPYC).", "Together these used 2.1 vCPU-hours."]}}